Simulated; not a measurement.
{"formula": "RbGeB3O7", "space_group": "Pna2_1", "property": "band gap", "method": {"name": "HSE06, without phonons or spin–orbit coupling, but for the values that name the coupling", "program": "dft"}, "values": {"band_gap_eV": 6.7, "gap_type": "direct", "valence_top_at": "Γ", "conduction_bottom_at": "Γ", "least_direct_gap_eV": 6.7, "band_gap_with_spin_orbit_eV": 6.7}, "structure": {"cell": {"a": 9.402, "b": 9.477, "c": 6.974}, "sites": [["Rb", "4a", 0.0166, 0.1729, 0], ["Ge", "4a", 0.241, 0.6007, 0.0175], ["B", "4a", 0.026, 0.2756, 0.5524], ["B", "4a", 0.1506, 0.4254, 0.3113], ["B", "4a", 0.1763, 0.4829, 0.6427], ["O", "4a", 0.0616, 0.3187, 0.3554], ["O", "4a", 0.0861, 0.1353, 0.5916], ["O", "4a", 0.0846, 0.3799, 0.6922], ["O", "4a", 0.1273, 0.7374, 0.0771], ["O", "4a", 0.1916, 0.4385, 0.1229], ["O", "4a", 0.2037, 0.5151, 0.4503], ["O", "4a", 0.2511, 0.0669, 0.2691]], "relaxed_in": "r²SCAN", "starting_structure": "a measured one from the Crystallography Open Database"}, "ground_state": {"method": "r²SCAN", "program": "dft", "energy_above_hull_meV_per_atom": 0, "band_gap_eV": 5.49, "magnetic_order": "none"}, "notes_on_the_results": {"notes": ["Spin–orbit coupling doesn't change the gap in r²SCAN on this structure, and so is taken not to change HSE06's."], "on_the_method": {"known_error": "In our tests on 19 crystals other than halides to which it gave over 6 eV, HSE06 missed the measured gap, mostly an edge of absorption, by 0.65 eV on average, and was usually too narrow."}}, "run_times": {"this_property": ["HSE06 single point with band energies (48 atoms, 12 k-points, bands at 6 k-points): 50 s on 16 vCPUs (AMD EPYC).", "r²SCAN+SOC single point with band energies (48 atoms, 16 k-points, with a search for the band edges over many further k-points): 4.1 min on 16 vCPUs (AMD EPYC).", "Together these used 79 vCPU-minutes.", "Of these, the runs added for a study of the band edges with spin–orbit coupling (methods run: r²SCAN+SOC) used 66 vCPU-minutes.", "A calculation may also rest on runs that weren't added for it."]}}